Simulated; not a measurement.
{"series": "Loss of X from HfX2 as a radical, in the gas", "what_changes": "the ligand X", "about": "These values are gathered from the members' own records, and the series may have further members that aren't given here. A pair of members is compared in the methods that have both. The methods disagree on it if two put it in opposite orders, each by more than any stated margin, and it's otherwise too close to tell if one is within that margin. Signs are counted likewise. A percentage is null where the mean size is within the margin. Agreement between methods doesn't show that they're right.", "quantities": [{"quantity": "the reaction's enthalpy at 298 K, in kJ/mol", "methods_and_checks": ["Single points, in Gaussian bases, on PBE0-D3(BJ) structures, with shared vibrational and spin–orbit terms. CCSD(T) is in a triple-zeta basis, with MP2's correction to quadruple zeta. A member may never have been made. The check that follows covers only the members that are marked as within it. On 30 measured transition metals' bond enthalpies (nearly all to F, Cl or methyl, and none of them to Zr or Hf), ωB97M-V is off by a mean of 18 kJ/mol (4.8%), and passes the marks that were set beforehand."], "members": [{"member": "HfH2 (X = H)", "note": "In ωB97M-V, HfH2 is a mixture of spins (⟨S²⟩ is 0.37, against 0.00 for a pure singlet), and its energy isn't corrected for that. HfH has a degenerate ground state, whose spin–orbit lowering (about 17 kJ/mol to first order) is treated only roughly, and may be missed in part or wholly. Every method shares that error.", "ωB97M-V": 294.0, "PBE0-D3(BJ)": 293.8, "r²SCAN-D4": 301.8, "ωB97M(2)": 293.5, "CCSD(T)": 296.3}, {"member": "HfMe2 (X = Me)", "note": "HfMe has a degenerate ground state, whose spin–orbit lowering (about 16 kJ/mol to first order) is treated only roughly, and may be missed in part or wholly. Every method shares that error.", "ωB97M-V": 297.9, "PBE0-D3(BJ)": 302.1, "r²SCAN-D4": 296.9, "ωB97M(2)": 304.9, "CCSD(T)": 300.2}, {"member": "HfEt2 (X = Et)", "ωB97M-V": 272.2, "PBE0-D3(BJ)": 274.5, "r²SCAN-D4": 269.5, "ωB97M(2)": 283.4, "CCSD(T)": 279.6}, {"member": "HfF2 (X = F)", "note": "HfF has a degenerate ground state, whose spin–orbit lowering (about 17 kJ/mol to first order) is treated only roughly, and may be missed in part or wholly. Every method shares that error. Its own record has more doubts.", "ωB97M-V": 650.7, "PBE0-D3(BJ)": 644.5, "r²SCAN-D4": 665.7, "ωB97M(2)": 656.1, "CCSD(T)": 665.7}, {"member": "HfCl2 (X = Cl)", "note": "In ωB97M-V, HfCl2 is a mixture of spins (⟨S²⟩ is 0.19, against 0.00 for a pure singlet), and its energy isn't corrected for that. HfCl has a degenerate ground state, whose spin–orbit lowering (about 17 kJ/mol to first order) is treated only roughly, and may be missed in part or wholly. Every method shares that error. Its own record has more doubts.", "ωB97M-V": 518.3, "PBE0-D3(BJ)": 519.0, "r²SCAN-D4": 532.3, "ωB97M(2)": 521.2, "CCSD(T)": 516.9}, {"member": "HfBr2 (X = Br)", "note": "In ωB97M-V, HfBr2 is a mixture of spins (⟨S²⟩ is 0.24, against 0.00 for a pure singlet), and its energy isn't corrected for that. HfBr has a degenerate ground state, whose spin–orbit lowering (about 18 kJ/mol to first order) is treated only roughly, and may be missed in part or wholly. Every method shares that error. Its own record has more doubts.", "ωB97M-V": 444.1, "PBE0-D3(BJ)": 454.3, "r²SCAN-D4": 466.7, "ωB97M(2)": 458.8, "CCSD(T)": 455.5}, {"member": "HfI2 (X = I)", "note": "In ωB97M-V, HfI2 is a mixture of spins (⟨S²⟩ is 0.33, against 0.00 for a pure singlet), and its energy isn't corrected for that. HfI has a degenerate ground state, whose spin–orbit lowering (about 18 kJ/mol to first order) is treated only roughly, and may be missed in part or wholly. Every method shares that error. Its own record has more doubts.", "ωB97M-V": 362.8, "PBE0-D3(BJ)": 378.4, "r²SCAN-D4": 383.2, "ωB97M(2)": 381.6, "CCSD(T)": 378.1}, {"member": "Hf(NMe2)2 (X = NMe2, dimethylamido)", "ωB97M-V": 382.4, "PBE0-D3(BJ)": 377.6, "r²SCAN-D4": 378.4, "ωB97M(2)": 402.4, "CCSD(T)": 403.0}, {"member": "Hf(OH)2 (X = OH, hydroxo)", "note": "Hf(OH) has a degenerate ground state, whose spin–orbit lowering (about 17 kJ/mol to first order) is treated only roughly, and may be missed in part or wholly. Every method shares that error.", "ωB97M-V": 552.2, "PBE0-D3(BJ)": 541.9, "r²SCAN-D4": 548.5, "ωB97M(2)": 563.2, "CCSD(T)": 564.2}], "agreement": {"margin": 4.0, "all methods": {"on_each_member's_sign": {"agree": 9, "disagree": 0}, "on_each_pair's_order": {"agree": 34, "disagree": 2}}, "PBE0-D3(BJ) against ωB97M-V": {"on_each_member's_sign": {"agree": 9, "disagree": 0}, "on_each_pair's_order": {"agree": 34, "disagree": 0, "too_close_to_tell": 2}, "mean_difference": 1.28, "mean_absolute_difference_as_percent_of_the_mean_size": 1.4, "mean_absolute_difference_in_changes_between_members_as_percent_of_their_mean_size": 6.2}, "r²SCAN-D4 against ωB97M-V": {"on_each_member's_sign": {"agree": 9, "disagree": 0}, "on_each_pair's_order": {"agree": 34, "disagree": 1, "too_close_to_tell": 1}, "mean_difference": 7.6, "mean_absolute_difference_as_percent_of_the_mean_size": 2.4, "mean_absolute_difference_in_changes_between_members_as_percent_of_their_mean_size": 8.2}, "ωB97M(2) against ωB97M-V": {"on_each_member's_sign": {"agree": 9, "disagree": 0}, "on_each_pair's_order": {"agree": 35, "disagree": 0, "too_close_to_tell": 1}, "mean_difference": 10.1, "mean_absolute_difference_as_percent_of_the_mean_size": 2.4, "mean_absolute_difference_in_changes_between_members_as_percent_of_their_mean_size": 5.4}, "CCSD(T) against ωB97M-V": {"on_each_member's_sign": {"agree": 9, "disagree": 0}, "on_each_pair's_order": {"agree": 35, "disagree": 0, "too_close_to_tell": 1}, "mean_difference": 9.43, "mean_absolute_difference_as_percent_of_the_mean_size": 2.3, "mean_absolute_difference_in_changes_between_members_as_percent_of_their_mean_size": 5.6}}}, {"quantity": "the length of the bond that breaks, in Å", "methods_and_checks": ["Relaxed in PBE0-D3(BJ), in the DFT code. On 33 measured gas-phase bond lengths, PBE0-D3(BJ) is off by a mean of 0.009 Å (0.5%), and passes the marks that were set beforehand."], "members": [{"member": "HfH2 (X = H)", "PBE0-D3(BJ)": 1.829}, {"member": "HfMe2 (X = Me)", "PBE0-D3(BJ)": 2.151}, {"member": "HfEt2 (X = Et)", "PBE0-D3(BJ)": 2.164}, {"member": "HfF2 (X = F)", "PBE0-D3(BJ)": 1.872}, {"member": "HfCl2 (X = Cl)", "PBE0-D3(BJ)": 2.312}, {"member": "HfBr2 (X = Br)", "PBE0-D3(BJ)": 2.46}, {"member": "HfI2 (X = I)", "PBE0-D3(BJ)": 2.672}, {"member": "Hf(NMe2)2 (X = NMe2, dimethylamido)", "PBE0-D3(BJ)": 1.986}, {"member": "Hf(OH)2 (X = OH, hydroxo)", "PBE0-D3(BJ)": 1.893}]}]}